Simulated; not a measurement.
{"series": "Responses to fields and strains: Hf0.25Zr0.75O2 with 2n Al on cation sites and n anion vacancies, in a cell of 32 formula units, stress-free", "what_changes": "the number n", "about": "These values are gathered from the members' own records, and the series may have further members that aren't given here. A pair of members is compared in the methods that have both. The methods disagree on it if two put it in opposite orders, each by more than any stated margin, and it's otherwise too close to tell if one is within that margin. Signs are counted likewise. A percentage is null where the mean size is within the margin. Agreement between methods doesn't show that they're right.", "quantities": [{"quantity": "the polar phase's mean static permittivity", "methods_and_checks": ["DFT, for one domain at 0 K, from structures that the learned potential PET-MAD proposed. Each functional has its own relaxations. Against measurements, the static permittivity of stress-free cells in r²SCAN+rVV10 had errors of −31 to +145% (8 values) in HfO2 and its alloys and −11 to +27% (6 values) in ZrO2 and its alloys."], "members": [{"member": "n = 0 (Zr24Hf8O64)", "r²SCAN+rVV10": 23.9, "r²SCAN": 24.7, "PBEsol": 25.3, "LDA": 23.6, "HSE06": 23.7}, {"member": "n = 1 (Zr23Hf7Al2O63)", "r²SCAN+rVV10": 27.5, "r²SCAN": 27.9, "PBEsol": 29.2, "LDA": 28.1, "HSE06": 26.6}, {"member": "n = 2 (Zr21Hf7Al4O62)", "note": "Its own record lists a doubt. Of two searches for the stress-free polar phase, before any neutral vacancy was added, the less distorted cell was kept, which lay 23% of the way to another phase or variant. The other, at 30%, was 29 meV per formula unit lower in r²SCAN+rVV10.", "r²SCAN+rVV10": 29.2, "PBEsol": 30.0, "LDA": 26.1}], "agreement": {"margin": 0.3, "all methods": {"on_each_member's_sign": {"agree": 3, "disagree": 0}, "on_each_pair's_order": {"agree": 2, "disagree": 1}}, "PBEsol against r²SCAN+rVV10": {"on_each_member's_sign": {"agree": 3, "disagree": 0}, "on_each_pair's_order": {"agree": 3, "disagree": 0}, "mean_difference": 1.3, "mean_absolute_difference_as_percent_of_the_mean_size": 4.8, "mean_absolute_difference_in_changes_between_members_as_percent_of_their_mean_size": 17.0}, "LDA against r²SCAN+rVV10": {"on_each_member's_sign": {"agree": 3, "disagree": 0}, "on_each_pair's_order": {"agree": 2, "disagree": 1}, "mean_difference": -0.933, "mean_absolute_difference_as_percent_of_the_mean_size": 5.0, "mean_absolute_difference_in_changes_between_members_as_percent_of_their_mean_size": 69.8}, "r²SCAN against r²SCAN+rVV10": {"on_each_member's_sign": {"agree": 2, "disagree": 0}, "on_each_pair's_order": {"agree": 1, "disagree": 0}, "mean_difference": 0.6, "mean_absolute_difference_as_percent_of_the_mean_size": 2.3, "mean_absolute_difference_in_changes_between_members_as_percent_of_their_mean_size": 11.1}, "HSE06 against r²SCAN+rVV10": {"on_each_member's_sign": {"agree": 2, "disagree": 0}, "on_each_pair's_order": {"agree": 1, "disagree": 0}, "mean_difference": -0.55, "mean_absolute_difference_as_percent_of_the_mean_size": 2.1, "mean_absolute_difference_in_changes_between_members_as_percent_of_their_mean_size": 19.4}}}, {"quantity": "the polar phase's e33, in C/m²", "methods_and_checks": ["DFT, for one domain at 0 K, from structures that the learned potential PET-MAD proposed. Each functional has its own relaxations. Signs are for an axis along the polarisation, as counted from the fluorite structure. This quantity wasn't checked against measurements in HfO2 or ZrO2."], "members": [{"member": "n = 0 (Zr24Hf8O64)", "r²SCAN+rVV10": -1.59, "r²SCAN": -1.43, "PBEsol": -1.5, "LDA": -1.69, "HSE06": -1.38}, {"member": "n = 1 (Zr23Hf7Al2O63)", "r²SCAN+rVV10": -1.37, "r²SCAN": -1.1, "PBEsol": -1.45, "LDA": -1.69, "HSE06": -1.05}, {"member": "n = 2 (Zr21Hf7Al4O62)", "note": "Its own record lists a doubt. Of two searches for the stress-free polar phase, before any neutral vacancy was added, the less distorted cell was kept, which lay 23% of the way to another phase or variant. The other, at 30%, was 29 meV per formula unit lower in r²SCAN+rVV10.", "PBEsol": -3.06, "LDA": -2.07}]}, {"quantity": "the polar phase's d33 with its plane clamped, in pm/V", "methods_and_checks": ["DFT, for one domain at 0 K, from structures that the learned potential PET-MAD proposed. Each functional has its own relaxations. Signs are for an axis along the polarisation, as counted from the fluorite structure. This quantity wasn't checked against measurements in HfO2 or ZrO2."], "members": [{"member": "n = 0 (Zr24Hf8O64)", "r²SCAN+rVV10": -4.15, "r²SCAN": -3.69, "PBEsol": -4.05, "LDA": -4.45, "HSE06": -3.43}, {"member": "n = 1 (Zr23Hf7Al2O63)", "r²SCAN+rVV10": -3.94, "r²SCAN": -2.99, "PBEsol": -4.82, "LDA": -5.53, "HSE06": -2.78}, {"member": "n = 2 (Zr21Hf7Al4O62)", "note": "Its own record lists a doubt. Of two searches for the stress-free polar phase, before any neutral vacancy was added, the less distorted cell was kept, which lay 23% of the way to another phase or variant. The other, at 30%, was 29 meV per formula unit lower in r²SCAN+rVV10.", "PBEsol": -9.79, "LDA": -5.84}]}, {"quantity": "the tetragonal phase's mean static permittivity", "methods_and_checks": ["DFT, for one domain at 0 K, from structures that the learned potential PET-MAD proposed. Each functional has its own relaxations. Against measurements, the static permittivity of stress-free cells in r²SCAN+rVV10 had errors of −31 to +145% (8 values) in HfO2 and its alloys and −11 to +27% (6 values) in ZrO2 and its alloys."], "members": [{"member": "n = 0 (Zr24Hf8O64)", "r²SCAN+rVV10": 53.5, "r²SCAN": 65.2, "PBEsol": 56.6, "LDA": 42.8, "HSE06": 56.9}, {"member": "n = 1 (Zr23Hf7Al2O63)", "note": "Its own record lists a doubt. In r²SCAN+rVV10 the tetragonal cell would deform if it were wholly free, so its permittivity is only that of a held cell. The other methods weren't tested for that.", "PBEsol": 53.3, "LDA": 39.1, "HSE06": 51.2}, {"member": "n = 2 (Zr21Hf7Al4O62)", "note": "In every method the tetragonal cell has distorted with the cell's own period, and only 38 to 43% of the Hf and Zr that could have eight bonds keep them. That can halve its permittivity.", "r²SCAN+rVV10": 25.5, "r²SCAN": 26.7, "PBEsol": 27.1, "LDA": 25.1, "HSE06": 26.2}]}, {"quantity": "the monoclinic phase's mean static permittivity", "methods_and_checks": ["DFT, for one domain at 0 K, from structures that the learned potential PET-MAD proposed. Each functional has its own relaxations. Against measurements, the static permittivity of stress-free cells in r²SCAN+rVV10 had errors of −31 to +145% (8 values) in HfO2 and its alloys and −11 to +27% (6 values) in ZrO2 and its alloys."], "members": [{"member": "n = 0 (Zr24Hf8O64)", "r²SCAN+rVV10": 19.1, "r²SCAN": 19.5, "PBEsol": 20.0, "LDA": 19.0, "HSE06": 18.7}, {"member": "n = 1 (Zr23Hf7Al2O63)", "r²SCAN+rVV10": 18.5, "r²SCAN": 18.8, "PBEsol": 19.4, "LDA": 18.5, "HSE06": 18.2}, {"member": "n = 2 (Zr21Hf7Al4O62)", "r²SCAN+rVV10": 18.9, "r²SCAN": 19.6, "PBEsol": 19.7, "LDA": 18.6, "HSE06": 19.0}], "agreement": {"margin": 0.2, "all methods": {"on_each_member's_sign": {"agree": 3, "disagree": 0}, "on_each_pair's_order": {"agree": 1, "disagree": 1, "too_close_to_tell": 1}}, "r²SCAN against r²SCAN+rVV10": {"on_each_member's_sign": {"agree": 3, "disagree": 0}, "on_each_pair's_order": {"agree": 2, "disagree": 0, "too_close_to_tell": 1}, "mean_difference": 0.467, "mean_absolute_difference_as_percent_of_the_mean_size": 2.5, "mean_absolute_difference_in_changes_between_members_as_percent_of_their_mean_size": 66.7}, "PBEsol against r²SCAN+rVV10": {"on_each_member's_sign": {"agree": 3, "disagree": 0}, "on_each_pair's_order": {"agree": 2, "disagree": 0, "too_close_to_tell": 1}, "mean_difference": 0.867, "mean_absolute_difference_as_percent_of_the_mean_size": 4.6, "mean_absolute_difference_in_changes_between_members_as_percent_of_their_mean_size": 16.7}, "LDA against r²SCAN+rVV10": {"on_each_member's_sign": {"agree": 3, "disagree": 0}, "on_each_pair's_order": {"agree": 1, "disagree": 0, "too_close_to_tell": 2}, "mean_difference": -0.133, "mean_absolute_difference_as_percent_of_the_mean_size": 0.7, "mean_absolute_difference_in_changes_between_members_as_percent_of_their_mean_size": 50.0}, "HSE06 against r²SCAN+rVV10": {"on_each_member's_sign": {"agree": 3, "disagree": 0}, "on_each_pair's_order": {"agree": 2, "disagree": 0, "too_close_to_tell": 1}, "mean_difference": -0.2, "mean_absolute_difference_as_percent_of_the_mean_size": 1.4, "mean_absolute_difference_in_changes_between_members_as_percent_of_their_mean_size": 83.3}}}]}